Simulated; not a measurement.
{"formula": "RbLiFeBr4", "space_group": "I-4", "property": "Bader charges", "method": {"name": "r²SCAN+U+rVV10 (U = 2.5 eV on Fe), with Bader's analysis of the density", "program": "our DFT code", "known_error": "In our tests on over 100 crystals, our DFT code's and VASP's mean charges of an element differed by 0.01 e in the median, and by about 0.3 e at most, in perchlorates, where our DFT code's match a calculation with all the electrons."}, "notes": ["A Bader charge is not an oxidation state: in a salt it's usually smaller, and in an alloy it also counts how the atoms share the space.", "Our own script averages the atoms' charges, and gives any maximum of the density on a bond between two like atoms of a non-metal or metalloid to those atoms.", "The remaining notes are on the crystal's structure and ground state.", "In our tests on five chlorides and bromides, the gap in r²SCAN with a U was up to 1.5 eV too narrow.", "r²SCAN+U+rVV10 can choose the wrong magnetic order, or give one to a crystal that really has none."], "caution": "The crystal's structure or ground state is in some doubt; see the notes after the results.", "structure": {"cell": {"a": 7.389, "c": 8.766}, "sites": [["Rb", "2a", 0, 0, 0], ["Li", "2b", 0, 0, 0.5], ["Fe", "2c", 0, 0.5, 0.25], ["Br", "8g", 0.1682, 0.2398, 0.3586]], "relaxed_in": "r²SCAN+U+rVV10 (U = 2.5 eV on Fe)", "starting_structure": "a calculated one from the Alexandria database"}, "values": {"mean_charges_e": {"Rb": 0.86, "Li": 0.89, "Fe": 1.21, "Br": -0.74}, "mean_basin_volumes_Å3": {"Rb": 29.4, "Li": 3.8, "Fe": 15.3, "Br": 43.5}}, "ground_state": {"method": "r²SCAN+U+rVV10", "program": "our DFT code", "energy_above_hull_meV_per_atom": 96, "magnetic_order": "ferromagnetic", "kind_of_order_is_decided_in_this_method": false}, "notes_on_the_results": {"notes": ["The basins leave out 7% of the cell, where the density is under 0.001 electrons per bohr³.", "The remaining notes are on the crystal's structure and ground state.", "The magnetic order is undecided, since the lowest states are too close to rank with confidence.", "The gap depends on the order: in r²SCAN+U+rVV10 and on the same k-points, another state, with opposed spins and no net moment, has a gap that is 0.08 eV wider."]}, "run_times": {"this_property": ["Our DFT code, r²SCAN+U+rVV10 single point with Bader charges (7 atoms, 192 k-points, spin-polarised): 67 s on 4 vCPUs (Intel Xeon)."]}}